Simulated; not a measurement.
{"formula": "InSbS", "space_group": "C2/m", "property": "effective masses", "method": {"name": "r²SCAN+rVV10 without spin–orbit coupling or phonons, as the bare bands' conductivity masses, averaged over each edge's carriers at 300 K", "program": "The DFT code and BoltzTraP2 26.3.1", "known_error": "In our tests against HSE06 with spin–orbit coupling, r²SCAN's mean masses were 8% off for the electrons of 12 semiconductors and 13% off for the holes of nine, which were mostly too light."}, "notes": ["The layers lie in the bc plane.", "A carrier's mass is the harmonic mean over directions.", "The distance to the next band is the least at one k-point, among the states within 0.1 eV of the edge.", "Spin–orbit coupling on its heavy atoms can change the masses markedly.", "Coordinates of k are in the reciprocal axes of the conventional cell.", "The remaining notes are on the crystal's structure and ground state.", "Without spin–orbit coupling, a narrow gap in r²SCAN+rVV10 of a compound of Sb, Te, Hg or Tl can be too wide as well as too narrow."], "values": {"electron_mass_mₑ": 0.21, "electron_masses_by_direction_mₑ": {"at 5° from the normal to the ab plane": 0.18, "along b": 0.2, "at 5° from a": 0.29}, "electron_mass_within_layers_mₑ": 0.19, "electron_density_of_states_mass_mₑ": 0.33, "effective_density_of_conduction_states_at_300_K_per_cm3": 4.7e+18, "conduction_bottom_at": "near k = (0.5, 0, 0.17)", "distance_to_the_next_conduction_band_eV": 0.56, "hole_mass_mₑ": 0.65, "hole_masses_by_direction_mₑ": {"at 2° from the normal to the bc plane": 0.27, "at 2° from c": 1.8, "along b": 2.8}, "hole_mass_within_layers_mₑ": 2.2, "hole_density_of_states_mass_mₑ": 1.3, "effective_density_of_valence_states_at_300_K_per_cm3": 3.5e+19, "valence_top_at": "zone-boundary point k = (1, 0, −0.5)", "distance_to_the_next_valence_band_eV": 0.51}, "structure": {"cell": {"a": 12.235, "b": 3.984, "c": 7.869, "beta": 112.81}, "sites": [["In", "4i", 0.1759, 0, 0.1062], ["Sb", "4i", 0.1584, 0, 0.4481], ["S", "4i", 0.3891, 0, 0.1122]], "relaxed_in": "r²SCAN+rVV10", "starting_structure": "a calculated one from the Alexandria database"}, "ground_state": {"method": "r²SCAN+rVV10", "program": "dft", "energy_above_hull_meV_per_atom": 42, "magnetic_order": "none"}, "run_times": {"this_property": ["r²SCAN+rVV10 single point with band energies, 2 runs (6 atoms, 60 k-points): 7 s (bands at 1 k-point) and 19 s (bands at 112 k-points) on 4 vCPUs.", "r²SCAN+rVV10 single point with band energies, 4 runs (6 atoms, 60 k-points): from 7 s (bands at 255 k-points) to 18 s (bands at 320 k-points) on 16 vCPUs (AMD EPYC), summing to 40 s.", "BoltzTraP2, band interpolation and Boltzmann transport (6 atoms, 2 bands, 616 irreducible k-points): 8 s on 4 vCPUs (Intel Xeon).", "Together these used 13 vCPU-minutes."]}}